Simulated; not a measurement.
{"property": "binding energies and charge levels of a defect pair", "host": "germanium", "formula": "Ge", "space_group": "Fd-3m", "defect": "a vacancy of Ge next to an interstitial Li", "symbol": "v_Ge–Li_i", "method": "The defects' values and the gaps are calculated by DFT, and not measured. The main ones are the hybrid HSE06's, with r²SCAN's beside them where those were obtained. The program is the DFT code, a plane-wave PAW code, at 420 eV, with one mean-value k-point in each supercell. In every functional the cell is held at r²SCAN's lattice, and the host's sites and the distances between them are r²SCAN's. At each charge r²SCAN relaxed many starts in the small cell (sites, bonds made or broken, spins and random moves), and the best of those in the main cell. HSE06 then relaxed the best few at the charges that might be stable, with further starts where a carrier might settle on one atom. In the main cell the lowest states' energies add r²SCAN's change from that k-point to a 2×2×2 mesh. Charged cells have Kumagai and Oba's correction (Phys. Rev. B 89, 195205), by our own code, with the static permittivity. Band edges are the perfect crystal's in the same functional, a hybrid's from a coarse mesh plus r²SCAN's change to a fine one, and they aren't shifted to the measured gap. As a check of the size, r²SCAN's lowest structures were relaxed again in the large cell. There is no spin–orbit coupling, dispersion term or vibrational energy. Each run's spin is collinear and fixed. Open shells with no net spin were tried only on dangling bonds in a covalent crystal, or where some moments had turned over by themselves. Holes on separate anions were mostly tried only with parallel spins, so their net spin is undecided.", "known_error": "Against 60 measured levels of pairs, most of them in Si and none a deep one in an oxide, this method's HSE06 missed by 0.09 eV on average and by at most 0.42, so close levels or spins may be in the wrong order, and 14 of the 60 came out metastable or at or beyond a band's edge. Against 18 measured binding energies HSE06 missed by 0.21 eV on average and by at most 0.74, nearly always binding too strongly. Other functionals' values weren't checked against measurements. Levels in wide-gap oxides and nitrides are probably less sure, since they move with the share of exact exchange. The large cell moved about 95% of r²SCAN's levels and bindings by 0.09 eV or less, though it tends to move a layered host's further. Searching 61 defects again, with three times the random moves, found a lower state in HSE06 for 5 of them, by 0.2 to 0.5 eV, and at 7 of 183 stable charges.", "definitions": "The two parts are nearest neighbours of their kinds of site, and an interstitial lies beside its partner or on an atom beside it. A binding energy is the separate parts' energy less the pair's, so it's positive where they attract. At a fixed charge the parts share it in the cheapest way that their counted states allow, which may leave a hole (h⁺) or an electron (e⁻) to the crystal. At a given Fermi level each has its own stable charge, and electrons come and go at that level. A neutral defect is the lowest of its neutral state and its charged ones with their carriers given to the crystal, at the band's edge or self-trapped. Each charge has the lowest sites, shape and spin that were found for it, so a level may join states on unlike sites. Levels are thermodynamic. Stable charges, structures and unlabelled values are HSE06's. A level at or just beyond an edge is of a localised state, and may lie inside the real gap, above all where HSE06's is too narrow. Another functional's values are for the same charges, from its own valence band, and may lie outside its own gap. They're left out where no such state was obtained in it, or its lowest isn't counted. A state isn't counted if a carrier has over 30% of its weight spread on the far half of the atoms, so shallow, hydrogen-like levels are missing, and such a donor or acceptor shows as charged across the gap. Nor is one in which the host breaks down at an extreme charge, by joining its anions with more holes than the parts bring or by further atoms leaving their sites, though most that have a milder charge's shape do count, as do most pairs with v_O at +2. Such states weren't searched in full. A state's energy is its cell's less the perfect cell's, with its electrons exchanged at the valence band's top and no reservoir for its atoms. Its nearest atoms are in Å from its middle. An atom's moment is the spin in its share of the cell, which can be a neighbour's dangling bond's. A small v is a vacancy.", "notes_with_values_in_HSE06_unless_they_name_another_method": ["Some of these results are doubtful; see the notes after them."], "band_gap_eV": {"HSE06": 0.75, "r2SCAN": 0.35}, "binding_energies": {"at_fixed_charge": [{"reaction": "v_Ge(-1) + Li_i(+1) → v_Ge–Li_i(0)", "binding_eV": {"HSE06": 0.72}}, {"reaction": "v_Ge(-2) + Li_i(+1) → v_Ge–Li_i(-1)", "binding_eV": {"HSE06": 0.98, "r2SCAN": 1.08, "r2SCAN_in_the_large_cell": 1.08}}, {"reaction": "v_Ge(-3) + Li_i(+1) → v_Ge–Li_i(-2)", "binding_eV": {"HSE06": 1.26, "r2SCAN": 1.31, "r2SCAN_in_the_large_cell": 1.3}}, {"reaction": "v_Ge(-4) + Li_i(+1) → v_Ge–Li_i(-3)", "binding_eV": {"HSE06": 1.51, "r2SCAN": 1.55, "r2SCAN_in_the_large_cell": 1.5}}], "by_fermi_level_in_HSE06": [{"fermi_level": "the valence band's top", "reaction": "v_Ge(0) + Li_i(+1) + e⁻ → v_Ge–Li_i(0)", "binding_eV": {"HSE06": 0.55}}, {"fermi_level": "mid-gap", "reaction": "v_Ge(-2) + Li_i(+1) + e⁻ → v_Ge–Li_i(-2)", "binding_eV": {"HSE06": 1.05}}, {"fermi_level": "the conduction band's bottom", "reaction": "v_Ge(-4) + Li_i(+1) → v_Ge–Li_i(-3)", "binding_eV": {"HSE06": 1.51}}], "between_neutral_defects_in_HSE06": {"binding_eV": {"HSE06": 1.3}, "with_their_carriers_in_the_crystal": ["Li_i(+1)"]}}, "stable_charges_in_HSE06": [0, -1, -2, -3], "charge_transition_levels": [{"transition": "(0/-1)", "above_valence_band_eV": {"HSE06": 0.07}, "below_conduction_band_in_HSE06_eV": 0.68}, {"transition": "(-1/-2)", "above_valence_band_eV": {"HSE06": 0.31, "r2SCAN": 0.22, "r2SCAN_in_the_large_cell": 0.17}, "below_conduction_band_in_HSE06_eV": 0.44}, {"transition": "(-2/-3)", "above_valence_band_eV": {"HSE06": 0.46, "r2SCAN": 0.35, "r2SCAN_in_the_large_cell": 0.34}, "below_conduction_band_in_HSE06_eV": 0.29}], "parts_alone": {"v_Ge": {"stable_charges_in_HSE06": [0, -1, -2, -3, -4], "charge_transition_levels": [{"transition": "(0/-1)", "above_valence_band_eV": {"HSE06": 0.17, "r2SCAN": 0.11, "r2SCAN_in_the_large_cell": 0.1}, "below_conduction_band_in_HSE06_eV": 0.58}, {"transition": "(-1/-2)", "above_valence_band_eV": {"HSE06": 0.33, "r2SCAN": 0.24, "r2SCAN_in_the_large_cell": 0.24}, "below_conduction_band_in_HSE06_eV": 0.42}, {"transition": "(-2/-3)", "above_valence_band_eV": {"HSE06": 0.58, "r2SCAN": 0.46, "r2SCAN_in_the_large_cell": 0.39}, "below_conduction_band_in_HSE06_eV": 0.17}, {"transition": "(-3/-4)", "above_valence_band_eV": {"HSE06": 0.71, "r2SCAN": 0.59, "r2SCAN_in_the_large_cell": 0.55}, "below_conduction_band_in_HSE06_eV": 0.04}], "levels_at_or_just_beyond_an_edge_in_HSE06": [{"transition": "(+1/0)", "above_valence_band_eV": {"HSE06": -0.02, "r2SCAN": -0.18, "r2SCAN_in_the_large_cell": -0.07}, "below_conduction_band_in_HSE06_eV": 0.77}]}, "Li_i": {"stable_charges_in_HSE06": [1], "charge_transition_levels": []}}, "states": [{"method": "HSE06, with r²SCAN's change to the finer mesh in its energy", "charge": 1, "stable_for_fermi_levels_eV": null, "net_spin_μB": 0, "structure": "One Li lies on a 4-fold site of Ge, with 4 Ge at 2.32 to 2.51 Å.", "energy_eV": {"HSE06": 4093.581}, "of_which_Kumagai_Oba_correction_eV": -0.037}, {"method": "HSE06, with r²SCAN's change to the finer mesh in its energy", "charge": 0, "stable_for_fermi_levels_eV": [0.0, 0.07], "net_spin_μB": 1, "structure": "One Li lies on a 4-fold site of Ge, with 4 Ge at 2.35 to 2.56 Å. Its largest moments, in μB, are 0.23 on Ge, 0.23 on Ge and 0.13 on Li.", "energy_eV": {"HSE06": 4093.519}, "of_which_Kumagai_Oba_correction_eV": 0, "nearest_atoms": ["Li 0.00 0.00 0.00", "Ge 1.25 1.26 -1.54", "Ge 1.35 -1.59 1.28", "Ge -1.60 1.35 1.27", "Ge -1.47 -1.46 -1.50"], "next_state_found": {"method": "HSE06, with r²SCAN's change to the finer mesh in its energy", "higher_by_eV": {"HSE06": 0.05}, "net_spin_μB": 3, "structure": "One Li lies on a 4-fold site of Ge, with 4 Ge at 2.49 to 2.50 Å. Its largest moments, in μB, are 0.44 on Ge, 0.34 on Li, 0.23 on Ge, 0.23 on Ge and 0.22 on Ge."}}, {"method": "HSE06, with r²SCAN's change to the finer mesh in its energy", "charge": -1, "stable_for_fermi_levels_eV": [0.07, 0.31], "net_spin_μB": 2, "structure": "One Li lies on a 4-fold site of Ge, with 4 Ge at 2.35 to 2.44 Å. Its largest moments, in μB, are 0.23 on Ge, 0.23 on Ge, 0.23 on Ge and 0.20 on Li.", "energy_eV": {"HSE06": 4093.59}, "of_which_Kumagai_Oba_correction_eV": 0.131, "nearest_atoms": ["Li 0.00 0.00 0.00", "Ge 1.35 1.35 -1.36", "Ge 1.40 -1.41 1.41", "Ge -1.41 -1.41 -1.41", "Ge -1.41 1.41 1.41"], "next_state_found": {"method": "HSE06, with r²SCAN's change to the finer mesh in its energy", "higher_by_eV": {"HSE06": 0.08}, "net_spin_μB": 0, "structure": "One Li lies on a 4-fold site of Ge, with 4 Ge at 2.34 to 2.59 Å."}}, {"method": "HSE06, with r²SCAN's change to the finer mesh in its energy", "charge": -2, "stable_for_fermi_levels_eV": [0.31, 0.46], "net_spin_μB": 1, "structure": "One Li lies on a 4-fold site of Ge, with 4 Ge at 2.35 to 2.46 Å. Its largest moments, in μB, are 0.33 on Ge and 0.11 on Li.", "energy_eV": {"HSE06": 4093.9}, "of_which_Kumagai_Oba_correction_eV": 0.374, "nearest_atoms": ["Li 0.00 0.00 0.00", "Ge 1.31 -1.41 -1.35", "Ge -1.41 1.31 -1.35", "Ge -1.39 -1.39 1.30", "Ge 1.41 1.42 1.43"], "next_state_found": {"method": "HSE06, with r²SCAN's change to the finer mesh in its energy", "higher_by_eV": {"HSE06": 0.24}, "net_spin_μB": 1, "structure": "One Li lies between the sites, with 9 Ge at 2.48 to 3.10 Å. A 4-fold site of Ge is empty, 1.95 Å from the Li. Its largest moments, in μB, are 0.25 on Ge."}}, {"method": "HSE06, with r²SCAN's change to the finer mesh in its energy", "charge": -3, "stable_for_fermi_levels_eV": [0.46, 0.75], "net_spin_μB": 0, "structure": "One Li lies on a 4-fold site of Ge, with 4 Ge at 2.32 to 2.35 Å.", "energy_eV": {"HSE06": 4094.358}, "of_which_Kumagai_Oba_correction_eV": 0.745, "nearest_atoms": ["Li 0.00 0.00 0.00", "Ge -1.41 1.30 -1.31", "Ge 1.30 1.30 1.41", "Ge 1.30 -1.41 -1.30", "Ge -1.36 -1.36 1.35"], "next_state_found": {"method": "HSE06", "higher_by_eV": {"HSE06": 0.33}, "net_spin_μB": 0, "structure": "One Li lies between the sites, with 9 Ge at 2.50 to 3.00 Å. A 4-fold site of Ge is empty, 2.12 Å from the Li."}}], "search": {"charges_tried": [-5, -4, -3, -2, -1, 0, 1, 2, 3], "r2SCAN_relaxations_in_the_small_cell": 499, "r2SCAN_relaxations_in_the_main_cell": 52, "HSE06_relaxations": 18}, "host_crystal": {"lattice": "relaxed in r²SCAN", "primitive_cell_Å": ["0.0000 2.8377 -2.8377", "-2.8373 -2.8377 0.0000", "0.0000 2.8377 2.8377"], "atoms_Å": ["Ge -2.1280 0.7094 -2.1283", "Ge -0.7093 2.1283 2.1283"], "static_permittivity_in_r2SCAN_xx_yy_zz": [17.6, 17.6, 17.6], "supercells": {"small": {"atoms": 64, "nearest_image_Å": 11.3}, "main": {"atoms": 216, "nearest_image_Å": 17.0, "matrix": [[3, 6, 3], [3, 0, 3], [3, 0, -3]], "k_point": [0.23, -0.23, -0.25]}, "large": {"atoms": 440, "nearest_image_Å": 23.7}}}, "notes_on_the_results": {"notes_with_values_in_HSE06_unless_they_name_another_method": ["v_Ge–Li_i(0) is simply that atom on the vacancy's site.", "v_Ge–Li_i(0) has another spin within 0.1 eV, so its spin is undecided.", "v_Ge–Li_i(-1) is simply that atom on the vacancy's site.", "v_Ge–Li_i(-1) has another spin within 0.1 eV, so its spin is undecided.", "v_Ge–Li_i(-2) is simply that atom on the vacancy's site.", "v_Ge–Li_i(-3) is simply that atom on the vacancy's site.", "v_Ge(0) has another spin within 0.1 eV, so its spin is undecided.", "v_Ge(-1) has another spin within 0.1 eV, so its spin is undecided.", "v_Ge(-2) has another spin within 0.1 eV, so its spin is undecided."]}, "run_times": ["search of many r²SCAN relaxations, four at a time, in the small cell, 14 runs (63 to 65 atoms): 1,046 to 2,724 s each on 16 vCPUs (AMD EPYC).", "r²SCAN relaxation, in the main cell: 79 s on 32 vCPUs (AMD EPYC).", "r²SCAN relaxation, in the main cell, 52 runs: 7 to 19 s each on one H100.", "HSE06 band edges, in the primitive cell (2 atoms): 10 s on 32 vCPUs (AMD EPYC).", "r²SCAN band edges, in the primitive cell, 2 runs (2 atoms): 6 to 20 s each on 32 vCPUs (AMD EPYC).", "HSE06 relaxation, in the main cell, 19 runs: 16 to 93 s each on one H100.", "r²SCAN single point, in the main cell on 2×2×2 k-points: 239 s on 32 vCPUs (AMD EPYC).", "r²SCAN single point, in the main cell on 2×2×2 k-points, 30 runs: 10 to 31 s each on one H100.", "r²SCAN single point, in the main cell, 14 runs: 5 to 8 s each on one H100.", "r²SCAN relaxation, in the large cell, 6 runs: 14 to 60 s each on one H100."]}